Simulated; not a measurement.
{"formula": "MnCO3", "space_group": "R-3c", "property": "relaxed structure and ground state", "method": {"name": "BEEF-vdW", "program": "VASP 6.6.1", "in_general": "The crystal is relaxed with density functional theory in VASP, a plane-wave PAW code, using BEEF-vdW, a nonlocal van der Waals functional that was trained on molecules, solids and surfaces, with spin. DFT starts from a learned potential's guess (PET-MAD or PET-OMat) where that lies near the starting structure, and from the starting structure too where the guess goes far. A few collinear magnetic orders are tried wherever a moment survives, and the relaxation keeps the starting symmetry unless such an order lowers it. All this is at 0 K, for perfectly ordered crystals, without zero-point energy, spin–orbit coupling or a Hubbard U. VASP gives the energies, forces and stresses, and our own optimiser moves the atoms and the cell, with the stress corrected for the finite cutoff."}, "values": {"volume_Å3_per_atom": 10.82, "density_g_per_cm3": 3.53, "formation_energy_eV_per_atom": -1.517, "band_gap_eV": 2.82, "least_direct_gap_eV": 2.86, "magnetic_order": "antiferromagnetic", "net_spin_moment_μB_per_formula_unit": 0.0, "largest_atomic_spin_moment_μB": 4.28}, "structure": {"cell": {"a": 4.838, "c": 16.014}, "sites": [["Mn", "6b", 0, 0, 0], ["C", "6a", 0, 0, 0.25], ["O", "18e", 0.2678, 0, 0.25]], "relaxed_in": "BEEF-vdW", "starting_structure": "a measured one from the Crystallography Open Database", "before_relaxation": {"space_group": "R-3c", "cell": {"a": 4.773, "c": 15.642}, "sites": [["Mn", "6b", 0, 0, 0], ["C", "6a", 0, 0, 0.25], ["O", "18e", 0.2695, 0, 0.25]]}}, "measured": ["Measured at an unlisted temperature: a = 4.773 Å and c = 15.642 Å (Maslen et al., Acta Crystallographica B, 1995; COD 2101387). The relaxed volume is 5.2% larger. In the measured cell, the relaxed fractional coordinates put every atom within 0.01 Å of its measured place."], "notes_on_the_results": {"notes": ["Relaxed MnCO₃: space group R-3c, 10 atoms in the primitive cell, 10.82 Å³ per atom, 3.53 g/cm³", "Neighbours: Mn has 6 O at 2.23 Å [MnO₆ octahedron]. C has 3 O at 1.30 Å. O has 1 C at 1.30 Å and 2 Mn at 2.23 Å. The shortest Mn–Mn distance is 3.86 Å.", "Formation energy: −1.517 eV per atom, from α-Mn (space group I-43m, taken as ferrimagnetic, unlike the real metal), graphite (space group P6_3/mmc) and O₂ molecules.", "Magnetism: antiferromagnetic, with no net moment. Spins are opposed in all of the Mn–Mn pairs at 3.86 Å and in none at 4.84 Å. The spins form alternating (001) layers, 2.7 Å apart. The moments within atomic spheres, whose radii are about 0.4 of each atom's shortest bond and so grow with it, are Mn ±4.28 μB.", "This is the lowest state found from six collinear starts. On the structure relaxed from parallel spins, rougher runs with fewer k-points give the states these energies in meV per Mn, by the share of Mn–Mn pairs that are opposed: this order (all at 3.86 Å and none at 4.84 Å), −25; 2/3 at 3.86 Å and 2/3 at 4.84 Å, −19.1; half at 3.86 Å and 2/3 at 4.84 Å, −15.3; 1/3 at 3.86 Å and 2/3 at 4.84 Å, −15.2; parallel, 0. With the full k-points, and relaxed only where that promised a gain, this state lies 25 meV per Mn below parallel spins. This order promised next to none, so its structure is the one to which the parallel start relaxed. In the rougher runs, another order has nearly this one's energy, and a gap in BEEF-vdW that is about 0.4 eV narrower. The list leaves out further states, from −14.6 up.", "Band gap (BEEF-vdW): 2.82 eV, indirect, from the zone-boundary point k = (0.5, 0, 0.5) to the zone-boundary point k = (0, 0, 1.5). The least direct gap is 2.86 eV, at the zone-boundary point k = (0.5, 0, 0.5). Here k is in the reciprocal axes of the conventional cell."]}, "run_times": {"this_calculation": ["VASP, BEEF-vdW single point, 6 runs (10 atoms, spin-polarised): from 27 s (50 k-points, light settings) to 1.7 min (196 k-points) on 16 vCPUs, summing to 5.3 min.", "VASP, BEEF-vdW single point, 5 runs (20 atoms, spin-polarised, light settings): from 89 s (32 k-points) to 3.0 min (25 k-points) on 32 vCPUs, summing to 9.2 min.", "The learned potential PET-OMat, finite-difference Hessian to precondition DFT's relaxation (10 atoms): 13 s on 4 vCPUs (Intel Xeon).", "VASP, BEEF-vdW relaxation (10 atoms, 50 k-points, spin-polarised, 3 steps): 2.7 min on 16 vCPUs (AMD EPYC).", "VASP, BEEF-vdW single point with band energies (10 atoms, 196 k-points, bands at 190 k-points, spin-polarised): 5.1 min on 16 vCPUs (AMD EPYC).", "Together these used 8.4 vCPU-hours."]}}